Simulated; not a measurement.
{"step": "AlH3* → AlH2* + H*", "face": "W(110)", "about": "Part of a network of reactions for the thermal atomic layer deposition of W on itself. The slab was cut from the crystal at rev-vdW-DF2's lattice (a = 3.172 Å), and is 6.7 Å thick, with its lowest 50% of atoms held. In rev-vdW-DF2's tests of this slab with Cl, CO and an adatom, a finer k-mesh than the energies' moved an energy of adsorption by up to 0.04 eV (2.1%), a wider cell (where the site was the same) by 0.010 eV (0.5%), and more held layers by 0.02 eV (0.8%), where the percentages are of those energies' mean size.", "method": "Plane-wave PAW DFT in our DFT code. rev-vdW-DF2 made the structures and vibrations, from starts that learned potentials proposed, and r²SCAN+rVV10, optB88-vdW and RPBE are single points on those structures. optB88-vdW is close kin to rev-vdW-DF2, so their agreement shows little, and RPBE has no dispersion, so it binds large fragments too weakly. A star marks what is adsorbed. Each fragment is alone in its cell on a clean face, where a film that grows is crowded and rough. Energies are electronic, with no zero-point energy unless they say so. The slab is W64, with its lowest 32 atoms held, in a cell of 1.14 nm² by 22.5 Å, with a dipole correction. Its k-mesh is 3×3 for structures and 3×3 for energies, which are extrapolated from a Gaussian smearing of 0.2 eV. Each energy had a search for lower electronic states. rev-vdW-DF2's also tested for a magnet, and the other methods have spin only where it found one. Wavenumbers are with the slab held still, so by the reduced mass the stretch of a bond to one of its atoms is too low, by up to about half where that atom is much the lighter. Reactants and products are each at their lowest found, and apart, from runs that aren't among those timed here. Free molecules and solids were relaxed in rev-vdW-DF2 too, in cells and meshes of their own, and each method has one cutoff for them and the slab. Atoms count as bonded within 1.22 times the sum of their covalent radii plus 0.1 Å, and hollows of different stacking aren't told apart.", "search": "The learned potential PET-MAD began 18 scans and 40 guesses with the bonds half made, and refined the lowest, which it also tried at 24 other places. Another learned potential climbed from 32 copies of the lowest tops. DFT tried 2 of the lowest paths, and a lower one may exist. Moves between sites and conformers are taken to be faster than the step. One calculator jumped between all these structures, which is the likely cause of any warning on its trajectory's energy.", "known_errors": ["Against 15 barriers of small molecules on Ru, Rh, Ir and NiAl, derived from measurements (three are those of functionals that match molecular beams, one of them RPBE), the mean absolute error was 0.41 eV (46% of the mean size) in rev-vdW-DF2, 0.50 (55%) in r²SCAN+rVV10, 0.35 (39%) in optB88-vdW and 0.16 (18%) in RPBE. On average rev-vdW-DF2 put the 7 from the gas 0.56 eV (77%) too low, the 5 splittings on the surface 0.29 eV (31%) too low and the 3 recombinations 0.28 eV (22%) too high. In rev-vdW-DF2, 29 differences between them of over 0.2 eV (0.87 on average) were 58% off, and 86% had the right sign. So rev-vdW-DF2 missed our pass mark (0.2 eV and 25%, with differences under 50% off and 85% right in sign). RPBE met it. Trends between faces are barely tested. No measured case had a halogen, a precursor or a large ligand, or was on Mo or a silicide.", "In all 26 whole reactions that were checked against tabulated enthalpies (of metal halides, carbonyls and RuO₄), all four methods put the way from the gaseous precursor to the film too far uphill, by a mean 1.6 to 1.9 eV a molecule (47% to 57% of the mean size). Their spread doesn't show this error, and how it's shared among the steps is unknown.", "A random 162 steps were searched again on PET-MAD alone, about three times as hard and from another seed. In rev-vdW-DF2 its top was over 0.1 eV lower (about 14% of a typical barrier) in 24, and that much higher in 11. Only 10 of the lower ones were converged saddles that lead to the products, and those were at most 0.5 eV lower.", "As a test of the program alone, VASP made r²SCAN+rVV10 single points on the same structures for 1099 steps of smaller fragments without spin. Its barriers differed from our DFT code's by a mean 0.004 eV (0.6% of their mean size), and by at most 0.03."], "outcome": "The top is a saddle that was converged on DFT's forces, with a negative curvature along its mode. DFT relaxations from its two sides gave the structures before and after it. Those could stop at 0.05 eV/Å, so either may be a shelf and no true minimum.", "top_above_the_reactants_eV": {"rev-vdW-DF2": 0.03, "r²SCAN+rVV10": 0.02, "optB88-vdW": 0.05, "RPBE": 0.04, "range": "0.03 eV, of values near zero (0.03 eV without RPBE)"}, "top_above_the_free_molecule_eV": {"rev-vdW-DF2": -3.46, "r²SCAN+rVV10": -3.94, "optB88-vdW": -3.31, "RPBE": -3.01, "range": "0.93 eV, 27% of their mean size (0.63 eV without RPBE)", "signs": "agree"}, "reaction_energy_eV": {"rev-vdW-DF2": -0.17, "r²SCAN+rVV10": -0.23, "optB88-vdW": -0.14, "RPBE": -0.17, "range": "0.09 eV, 51% of their mean size (0.09 eV without RPBE)", "signs": "agree"}, "rates": {"about": "By transition-state theory, at kT/h over the highest in free energy of the top and the two sides, with no tunnelling, diffusion or count of equivalent paths. Where two fragments meet, a constant is per site, and is to be multiplied by both coverages. The adsorbate's atoms vibrate harmonically on a rigid slab, with imaginary modes and those under 50 cm⁻¹ raised to that, which understates the entropy of what is loosely bound.", "°C": [200, 300, 400], "forward": {"rev-vdW-DF2_zero_point_change_to_the_top_eV": -0.04, "rev-vdW-DF2_prefactor_over_the_top_at_300_°C_per_s": "4.8e+12", "log10_rate_constant_per_s": {"rev-vdW-DF2": [12.8, 12.8, 12.8], "r²SCAN+rVV10": [12.9, 12.9, 12.9], "optB88-vdW": [12.6, 12.6, 12.7], "RPBE": [12.7, 12.7, 12.7], "range": [0.3, 0.3, 0.2], "range_without_RPBE": [0.3, 0.3, 0.2]}}, "backward": {"rev-vdW-DF2_zero_point_change_to_the_top_eV": -0.03, "rev-vdW-DF2_prefactor_over_the_top_at_300_°C_per_s": "5.4e+12", "log10_rate_constant_per_s": {"rev-vdW-DF2": [10.9, 11.2, 11.5], "r²SCAN+rVV10": [10.4, 10.8, 11.2], "optB88-vdW": [11.1, 11.4, 11.7], "RPBE": [10.8, 11.2, 11.4], "range": [0.7, 0.6, 0.5], "range_without_RPBE": [0.7, 0.6, 0.5]}}, "from_the_gas": {"about": "Of an ideal gas that is trapped at every collision, and then either leaves or takes this step, on 15 sites a nm².", "collisions_per_site_and_s_at_10_Pa": [15000.0, 13000.0, 12000.0], "log10_chance_per_collision": {"rev-vdW-DF2": [0.0, 0.0, 0.0], "r²SCAN+rVV10": [0.0, 0.0, 0.0], "optB88-vdW": [0.0, 0.0, 0.0], "RPBE": [0.0, 0.0, 0.0], "range": [0.0, 0.0, 0.0], "range_without_RPBE": [0.0, 0.0, 0.0]}}}, "in_rev-vdW-DF2": {"apart": {"AlH3*": "Al to 3 W; H to 1 W (×2)", "AlH2*": "Al to 4 W; H to 1 W", "H*": "H to 3 W"}, "along_the_path": {"before": {"eV_against_the_top_on_the_structures_mesh": -0.03, "parting_Al1–H4_Å": 1.84, "bonded": "Al to 3 W; H to 1 W (×2)"}, "top": {"eV_against_the_top_on_the_structures_mesh": 0.0, "parting_Al1–H4_Å": 1.93, "bonded": "Al to 3 W; H to 1 W (×2)"}, "after": {"eV_against_the_top_on_the_structures_mesh": -0.09, "parting_Al1–H4_Å": 2.74, "bonded": "Al to 3 W; H to 1 W; H to 3 W"}}, "at_the_top": {"bonds_to_the_slab_Å": {"Al1–W(s)": [2.68, 2.69, 2.81], "H3–W(s)": [1.83], "H4–W(s)": [1.85]}, "own_bonds_Å": {"Al1–H2": 1.58, "Al1–H3": 1.82, "Al1–H4": 1.93}, "bader_charge_e": -0.2, "bader_charges_e": {"Al1": 1.66, "H2": -0.69, "H3": -0.6, "H4": -0.57}, "work_function_eV": {"clean": 5.02, "with_it": 5.06}, "d_band_centre_of_the_bonded_atoms_when_clean_eV": 0.0, "largest_move_of_a_slab_atom_Å": 0.06, "wavenumbers_cm-1": "270i 119 186 298 320 419 501 710 1016 1499 1551 1889", "structure_Å": "Al1 0.00 0.00 2.16; H2 -0.06 -0.05 3.75; H3 1.59 0.82 1.83; H4 0.30 -1.83 1.63; W(s) -0.60 -1.55 0.05; W(s) -1.52 1.05 0.04; W(s) 1.25 1.08 0.05"}}, "notes": ["No barrier was sought between the gas and its adsorbed state."], "run_times": ["a search for a fragment's poses with the learned potential PET-MAD (68 atoms): 91 s on 16 vCPUs (AMD EPYC).", "a search for a step's saddles with the learned potential PET-MAD (68 atoms): 458 s on 16 vCPUs (Intel Xeon).", "rev-vdW-DF2 search for a saddle and its ends in our DFT code, with the learned potential PET-MAD choosing the steps (68 atoms): 854 s on 16 vCPUs (AMD EPYC).", "rev-vdW-DF2 relaxation of a slab in our DFT code (64 atoms): 78 s on 16 vCPUs (Intel Xeon).", "rev-vdW-DF2 single point on a slab in our DFT code, with a search for lower electronic states, 3 runs (64 to 68 atoms): 35 to 663 s each on 16 vCPUs (AMD EPYC, Intel Xeon).", "r²SCAN+rVV10 single point on a slab in our DFT code, with a search for lower electronic states, 2 runs (64 to 68 atoms): 169 to 196 s each on 16 vCPUs (Intel Xeon).", "optB88-vdW single point on a slab in our DFT code, with a search for lower electronic states, 2 runs (64 to 68 atoms): 58 to 75 s each on 16 vCPUs (AMD EPYC).", "RPBE single point on a slab in our DFT code, with a search for lower electronic states, 2 runs (64 to 68 atoms): 32 to 36 s each on 16 vCPUs (AMD EPYC).", "searches for saddles and their ends with a learned potential, and not DFT (68 atoms): 14 s on one shared H100.", "rev-vdW-DF2 force constants of an adsorbate by finite differences in our DFT code (68 atoms): 664 s on 16 vCPUs (Intel Xeon)."]}